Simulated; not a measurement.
{"formula": "Ca3Cu2In4", "space_group": "C2/m", "property": "electric field gradients and quadrupole couplings", "method": {"name": "r²SCAN", "program": "dft", "known_error": "In our tests on 74 crystals, 83 quadrupole couplings of various elements lay typically 10% from the measured ones, and within 25% four times in five, though small ones can be far off."}, "notes": ["The gradients are for atoms at rest. Vzz is the tensor's principal value of largest size. A coupling is the size of eQVzz/h, for the isotope's tabulated quadrupole moment Q (Stone, IAEA, INDC(NDS)-0833, 2021). A site's number counts its element's sites in the structure's order.", "Spin–orbit coupling is left out, which can move the gradients at and beside In. In our tests it moved some heavy elements' by next to nothing, and Bi's in Bi₂Se₃ by over half."], "values": {"sites": {"Ca1": {"Vzz_1e21_V_per_m2": -0.8, "asymmetry": 0.02, "isotope": "43Ca", "quadrupole_coupling_size_MHz": 0.785, "highest_NQR_line_MHz": 0.168}, "Ca2": {"Vzz_1e21_V_per_m2": 0.87, "asymmetry": 0.69, "isotope": "43Ca", "quadrupole_coupling_size_MHz": 0.854, "highest_NQR_line_MHz": 0.174}, "Cu": {"Vzz_1e21_V_per_m2": 5.6, "asymmetry": 0.09, "Vzz_axis": "at 88° to its shortest bond (to In)", "isotope": "63Cu", "quadrupole_coupling_size_MHz": 29.8, "highest_NQR_line_MHz": 14.9}, "In1": {"Vzz_1e21_V_per_m2": 10.8, "asymmetry": 0.39, "isotope": "115In", "quadrupole_coupling_size_MHz": 202, "highest_NQR_line_MHz": 33.3}, "In2": {"Vzz_1e21_V_per_m2": 11.9, "asymmetry": 0.27, "isotope": "115In", "quadrupole_coupling_size_MHz": 222, "highest_NQR_line_MHz": 36.8}}}, "structure": {"cell": {"a": 11.085, "b": 4.681, "c": 9.122, "beta": 113.33}, "sites": [["Ca", "2a", 0, 0, 0], ["Ca", "4i", 0.3204, 0, 0.3608], ["Cu", "4i", 0.4086, 0, 0.7355], ["In", "4i", 0.0254, 0, 0.3553], ["In", "4i", 0.2664, 0, 0.9149]], "relaxed_in": "r²SCAN", "starting_structure": "a calculated one from the Alexandria database"}, "ground_state": {"method": "r²SCAN", "program": "dft", "energy_above_hull_meV_per_atom": 51, "magnetic_order": "none"}, "notes_on_the_results": {"notes": ["By Löwdin's projections, Cu's d orbitals hold 9.77 electrons, and dxy + dx²−y² − (dxz + dyz)/2 − dz² is −0.05, with z along the axis of Vzz. These counts move charge from anions to cations, so they compare only between sites with like neighbours, and to about 0.03 electron. A positive imbalance makes Vzz more positive, but uneven p orbitals, which aren't counted, often outweigh it.", "At Ca1, Ca2, In1 and In2, a coarser mesh of k-points may change the gradient by up to a quarter, or by 0.04 × 10²¹ V/m² where it is small."]}, "run_times": {"this_property": ["r²SCAN single point with electric field gradients, 2 runs (9 atoms): 19 s (980 k-points) and 34 s (1,920 k-points) on 16 vCPUs (AMD EPYC).", "r²SCAN single point (9 atoms, 480 k-points): 18 s on 16 vCPUs (AMD EPYC).", "Together these used 19 vCPU-minutes."]}}